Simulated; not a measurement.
{"formula": "Ti4GeC2Bi", "space_group": "P-6m2", "property": "optical response and colour of a metal", "method": {"name": "r²SCAN", "program": "dft", "known_error": "In our tests on 21 metals, its reflectance near 633 nm missed the measured one by 4 percentage points in the median, but by 19 to 28 in copper, TiN and AuAl₂, and in an earlier test by 38 in VN."}, "notes": ["The spectrum is that of independent particles, without local fields or spin–orbit coupling. The free electrons' damping isn't calculated, but taken as 0.1 eV. The transitions between bands are smeared by 0.1 eV, and their lifetimes, which would smooth peaks and dips, are left out.", "A reflectance is a flat surface's at normal incidence, and the colour is that of its mirror reflection in daylight. They and ε are means over polarisations. The film is free-standing and has that mean ε, and the sunlight is AM1.5G. The sphere is far smaller than the wavelength, and a value for a range is a mean over photon energy. The dip is the lowest clear local minimum from 390 to 750 nm, and its place is only rough.", "The lowest plasmon is taken as the first energy at which ε₁ rises through zero with an ε₂ under 2, or under 5 if that zero is sharp. The strongest peak of energy loss can lie far higher. Over 8 eV ε₁ often grazes zero, so the plasmon can be many eV wide, and another zero could have counted. Its energy hasn't been tested against measurement."], "values": {"unscreened_plasma_energy_of_free_electrons_eV": 4.96, "least_unscreened_plasma_energy_over_polarisations_eV": 2.38, "polarisation_of_plasmon_and_onset": "across c", "lowest_plasmon_eV": 16.87, "interband_onset_eV": null, "reflectance_percent": {"450 nm": 44, "550 nm": 49, "633 nm": 53, "650 nm": 53}, "permittivity_at_633_nm": {"ε1": 0.8, "ε2": 20}, "dip_in_reflectance": {"wavelength_nm": 440, "reflectance_percent": 43}, "interband_ε2": {"0.5 eV": 61, "0.75 eV": 48, "1 eV": 23, "1.25 eV": 18, "1.5 eV": 19, "2 eV": 19, "3 eV": 14, "5 eV": 12}, "colour_CIELAB": {"L*": 76, "a*": 1, "b*": 6, "C*": 6}, "sunlight_absorbed_by_an_opaque_piece_percent": 43, "daylight_through_a_10_nm_film_percent": 27, "width_of_hyperbolic_range_eV": 0.0, "absorption_of_a_small_sphere_in_water_um2_per_um3": {"400 to 700 nm": 14, "700 to 1350 nm": 6.3}, "mean_interband_ε2_from_800_to_2500_nm": 31}, "structure": {"cell": {"a": 3.19, "c": 13.266}, "sites": [["Ti", "2g", 0, 0, 0.3201], ["Ti", "2h", "1/3", "2/3", 0.1542], ["Ge", "1a", 0, 0, 0], ["C", "2i", "2/3", "1/3", 0.2394], ["Bi", "1d", "1/3", "2/3", 0.5]], "relaxed_in": "r²SCAN", "starting_structure": "a calculated one from the Open Quantum Materials Database"}, "ground_state": {"method": "r²SCAN", "program": "dft", "energy_above_hull_meV_per_atom": 85, "magnetic_order": "none"}, "notes_on_the_results": {"notes": ["The free electrons' plasma energy is 4.96 eV (5.8 across c and 2.4 along c). The plasmon is given for light polarised across c, where the crystal conducts best. That polarisation's ε₁ first rises through zero at 1.77 eV, but with an ε₂ of 20 that is too damped to count as a plasmon. The lowest zero that is sharp, or has little loss, is the plasmon at 16.87 eV.", "For light polarised across c, the ε₂ of the transitions between bands is already over 1 at 0.3 eV, the lowest energy that is looked at, so no onset is given. A clear window, in which it stays under 1 just above the plasmon, is looked for only where the plasmon lies under 5 eV.", "At 633 nm, depending on the polarisation, it reflects 55% across c and 49% along c, a contrast of 5 points by the unrounded values.", "The absorption of a small sphere of it in water has no strong, clear peak between 0.5 and 5 eV, but rises to 45 μm² per μm³ by 5 eV. The sphere's plasmon needs ε₁ near −3.5 and a small ε₂.", "From 3.49 eV to 5.10 eV, ε₁ is negative for one polarisation and positive for another, and that is the widest of several such stretches. But to count as hyperbolic it has to be larger in size than ε₂ in both, and no such range is 0.05 eV wide. Within that stretch it comes nearest at 4.88 eV, where ε is −3.4 + 11i across c and 4.0 + 15i along c."]}, "run_times": {"this_property": ["r²SCAN single point with independent-particle optics (8 atoms, 784 k-points, 102 bands, k·p interpolation between the k-points): 68 s on 4 vCPUs (AMD EPYC)."]}}